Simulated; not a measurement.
{"formula": "SrCaZnAsP", "space_group": "Cmc2_1", "property": "orbital make-up of the electronic states", "method": {"name": "r²SCAN, with Löwdin's projections of the states", "program": "our DFT code", "known_error": "In our tests on 61 crystals, our DFT code and VASP agreed within 0.05 eV on a centre and 1 point on a share nine times in ten, but another choice of orbitals often changes a share by 10 to 60% of itself, and typically moves a centre by 0.1 eV, or by 0.3 for an early metal's d and 0.7 for a metal's p."}, "notes": ["Our DFT code projects the states on free atoms' orbitals, made orthogonal by Löwdin's method, and our own script averages over energy, so counts and shares are approximate.", "A shell's centre is the mean energy of the middle 80% of its filled states, over all its element's atoms, and its marks are the means around their 10% and 90% points. Its count includes its share of the bonds, so a formally empty shell has one too.", "In our tests against measurement (in arXiv:1505.05245 and arXiv:2007.11150), r²SCAN put the d states of Zn and Cd 1.6 to 3.2 eV too high.", "Energies are from the valence-band top, and states are counted down to −17 eV. A shell may have gaps between its marks, so its centre is a mean and needn't be a level. Weight in a distant band can pull a mark far out, and the centre too.", "The shares of the highest filled and the lowest empty state are means over any states that are degenerate with them. Those within 0.3 eV can differ, since a flatter band nearby can outweigh that state.", "The rest of the states lies in shells that aren't named, such as most elements' outer s, or in no orbital, as between the atoms. Most metals' empty p shells aren't projected on, so their neighbours' counts and shares take in part of that weight.", "The empty d shells of Sr and Ca are projected on for the shares, and not for the counts.", "The d shells of Sr and Ca are wide enough to take in part of the neighbours' states, so their weight in the filled states can be too high.", "The remaining notes are on the crystal's structure and ground state.", "The gap in r²SCAN is typically 20 to 30% too narrow, by our tests."], "values": {"filled_shells": {"Zn 3d": {"electrons_per_atom": 10.0, "centre_eV": -7.06, "lower_mark_eV": -7.2, "upper_mark_eV": -6.9}, "As 4s": {"electrons_per_atom": 1.8, "centre_eV": -10.31, "lower_mark_eV": -10.7, "upper_mark_eV": -7.5}, "As 4p": {"electrons_per_atom": 4.8, "centre_eV": -1.9, "lower_mark_eV": -4.0, "upper_mark_eV": -0.9}, "P 3p": {"electrons_per_atom": 4.9, "centre_eV": -1.95, "lower_mark_eV": -4.1, "upper_mark_eV": -0.8}}, "shares_within_0.3_eV_of_the_valence_band_top_percent": {"P 3p": 46, "As 4p": 39, "Ca 3d": 5, "Sr 4d": 5, "Zn 3d": 2, "the rest": 3}, "shares_within_0.3_eV_of_the_conduction_band_bottom_percent": {"Ca 3d": 35, "Sr 4d": 35, "As 4p": 5, "P 3p": 4, "As 4s": 2, "Zn 3d": 1, "the rest": 18}, "shares_of_the_highest_filled_state_percent": {"P 3p": 47, "As 4p": 44, "Ca 3d": 2, "Zn 3d": 2, "Sr 4d": 1, "the rest": 2}, "shares_of_the_lowest_empty_state_percent": {"Sr 4d": 39, "Ca 3d": 36, "As 4p": 4, "P 3p": 2, "As 4s": 1, "Zn 3d": 1, "the rest": 16}}, "structure": {"cell": {"a": 4.223, "b": 16.565, "c": 6.88}, "sites": [["Sr", "4a", 0, 0.1988, 0], ["Ca", "4a", 0, 0.0244, 0.2975], ["Zn", "4a", 0, 0.4095, 0.1443], ["As", "4a", 0, 0.1642, 0.5471], ["P", "4a", 0, 0.443, 0.5058]], "relaxed_in": "r²SCAN", "starting_structure": "a calculated one from the Open Quantum Materials Database"}, "ground_state": {"method": "r²SCAN", "program": "our DFT code", "energy_above_hull_meV_per_atom": 0, "magnetic_order": "none"}, "run_times": {"this_property": ["Our DFT code, r²SCAN single point with density of states, 2 runs (10 atoms, 144 k-points, 1,568-point k-mesh for the density of states): 53 to 55 s each on 16 vCPUs (AMD EPYC).", "Of these, the runs added for the analysis of the shells (methods run: r²SCAN) used 14 vCPU-minutes.", "Of these, the runs added for the analysis of the band edges (methods run: r²SCAN) used 15 vCPU-minutes.", "A calculation may also rest on runs that weren't added for it."]}}